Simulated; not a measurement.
{"formula": "BaNi3", "space_group": "P6_3/mmc", "property": "optical response and colour of a metal", "method": {"name": "r²SCAN", "program": "dft", "known_error": "In our tests on 21 metals, its reflectance near 633 nm missed the measured one by 4 percentage points in the median, but by 19 to 28 in copper, TiN and AuAl₂, and in an earlier test by 38 in VN."}, "notes": ["The spectrum is that of independent particles, without local fields or spin–orbit coupling. The free electrons' damping isn't calculated, but taken as 0.1 eV. The transitions between bands are smeared by 0.1 eV, and their lifetimes, which would smooth peaks and dips, are left out.", "A reflectance is a flat surface's at normal incidence, and the colour is that of its mirror reflection in daylight. They and ε are means over polarisations. The film is free-standing and has that mean ε, and the sunlight is AM1.5G. The sphere is far smaller than the wavelength, and a value for a range is a mean over photon energy. The dip is the lowest clear local minimum from 390 to 750 nm, and its place is only rough.", "The lowest plasmon is taken as the first energy at which ε₁ rises through zero with an ε₂ under 2, or under 5 if that zero is sharp. The strongest peak of energy loss can lie far higher."], "values": {"unscreened_plasma_energy_of_free_electrons_eV": 4.27, "least_unscreened_plasma_energy_over_polarisations_eV": 1.28, "polarisation_of_plasmon_and_onset": "across c", "lowest_plasmon_eV": 6.89, "interband_onset_eV": null, "reflectance_percent": {"450 nm": 49, "550 nm": 54, "633 nm": 56, "650 nm": 56}, "permittivity_at_633_nm": {"ε1": -0.17, "ε2": 15}, "dip_in_reflectance": {"wavelength_nm": 480, "reflectance_percent": 47}, "interband_ε2": {"0.5 eV": 30, "0.75 eV": 16, "1 eV": 20, "1.25 eV": 14, "1.5 eV": 13, "2 eV": 15, "3 eV": 11, "5 eV": 3.5}, "plasmonic_quality_−ε1/ε2_at_633_nm": 0.01, "colour_CIELAB": {"L*": 78, "a*": 1, "b*": 5, "C*": 5}, "sunlight_absorbed_by_an_opaque_piece_percent": 42, "daylight_through_a_10_nm_film_percent": 32, "width_of_hyperbolic_range_eV": 0.51, "absorption_of_a_small_sphere_in_water_um2_per_um3": {"400 to 700 nm": 20, "700 to 1350 nm": 4.9}, "mean_interband_ε2_from_800_to_2500_nm": 17}, "structure": {"cell": {"a": 4.085, "c": 10.624}, "sites": [["Ba", "2c", "1/3", "2/3", 0.25], ["Ni", "2a", 0, 0, 0], ["Ni", "4f", "1/3", "2/3", 0.5191]], "relaxed_in": "r²SCAN", "starting_structure": "a calculated one from the Alexandria database"}, "ground_state": {"method": "r²SCAN", "program": "dft", "energy_above_hull_meV_per_atom": 32, "magnetic_order": "none"}, "notes_on_the_results": {"notes": ["The free electrons' plasma energy is 4.27 eV (5.2 across c and 1.3 along c). The plasmon is given for light polarised across c, where the crystal conducts best. With the transitions between bands, the lowest plasmon lies at 6.89 eV, where that polarisation's ε₁ rises through zero and ε₂, with the free electrons' part, is 1.9. By axis, the lowest plasmons are: 6.89 eV across c and none under 8 eV (a zero at 0.28 eV is too damped) along c.", "For light polarised across c, the ε₂ of the transitions between bands is already over 1 at 0.3 eV, the lowest energy that is looked at, so no onset is given. A clear window, in which it stays under 1 just above the plasmon, is looked for only where the plasmon lies under 5 eV.", "At 633 nm, by axis, ε is −7.0 + 14i across c and 13 + 19i along c. Depending on the polarisation, it reflects 60% across c and 48% along c, a contrast of 12 points.", "Between 0.5 and 5 eV, a small sphere of it in water absorbs with its most prominent peak at 4.96 eV, where its cross-section for each volume is 144 μm² per μm³ and ε is −2.6 + 2.8i for the polarisation that absorbs most. The sphere's plasmon needs ε₁ near −3.5 and a small ε₂.", "From 0.35 eV to 0.86 eV the crystal is hyperbolic: ε₁ is negative for one polarisation and positive for another, and in both larger in size than ε₂. The loss matters least at 0.60 eV, where ε is −86 + 42i across c and 15 + 4.4i along c. Its lower end is set by the positive ε₁, and just beyond it ε is 6.0 + 7.0i along c. Its upper end is set by the negative ε₁, and just beyond it ε is −30 + 31i across c. The next widest such range is from 1.12 to 1.35 eV."]}, "run_times": {"this_property": ["r²SCAN single point with independent-particle optics (8 atoms, 484 k-points, 153 bands, k·p interpolation between the k-points): 1.7 min on 4 vCPUs (AMD EPYC)."]}}